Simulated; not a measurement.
{"material": "amorphous Zr₂Al₂O₇", "defect": "interstitial O", "method": "These results are calculated by density functional theory, in the hybrid HSE06 unless a key names another functional. The film is modelled by 6 periodic cells, with no surface, which were chosen from 8 for a low energy and a wide gap. First the learned potential PET-MAD-S 1.6 quenched them from the melt at about 60 K/ps, with springs to keep hot anions from pairing. r²SCAN then aged each by keeping whichever of over 100 local disturbances lowered it, and r²SCAN+rVV10 relaxed it to zero stress. Plain r²SCAN then relaxed its atoms once more. Each site is a random hollow of a cell. The film only relaxes about the defect, and isn't melted or annealed with it. The search can move the defect by a bond or more, and to another place at each charge. Our plane-wave PAW DFT code relaxed each charge at fixed volume and spin, first in r²SCAN (500 eV) from distorted starts and from the neighbouring charges' structures, and then in HSE06 (450 eV) from the best of those, at Γ. Spin–orbit coupling and zero-point motion are left out. Charged cells have Kumagai and Oba's correction, and vertical levels that of Gake et al., both in our own code, with the film's dielectric constants from perturbation theory in r²SCAN, at Γ in one to three of its cells.", "known_error": "In our tests, mostly on vacancies, H and main-group guests in oxides and nitrides, a site's thermodynamic level in HSE06 moved by 0.05 eV in VASP at the same structures (root mean square), by 0.2 in a cell four times as large, and by 0.2 with 60% more starts, which moved a mean of six sites by 0.1. Most hardly moved, and a few by 1 eV or more. Those starts moved HSE06's vertical levels by 0.4 eV, and formation energies in both HSE06 and r²SCAN by 0.2, apart from two sites in Si₃N₄. Where we compared them, HSE06's gaps of such cells lay from about 1.5 eV under measured ones (SiO₂ and AlN) to about 1 over (Nb₂O₅), so whether a level near an edge is in a real film's gap isn't settled.", "check_against_measurements": "In HSE06, eleven vertical levels in amorphous oxides were 0.9 eV from measured absorption, photoemission and detrapping energies (root mean square), which misses our bar of 0.6, though an absorption also has the attraction that these leave out. The error in a change was 1.2 eV, against 2.1 for predicting none. HSE06's thermodynamic levels in two silicate glasses failed against redox potentials in melts: under 80% of pairs were in order, and changes were worse than predicting none. A melt compensates each charge and these cells don't, and the errors follow the defect's charge, by about 1 eV for each unit.", "definitions": "A level is the Fermi level at which two relaxed charges are equal in energy, whatever barrier lies between them. A vertical level keeps the atoms of its first charge, and has no attraction between electron and hole. Each method's edges are its own highest filled and lowest empty levels of the same cell with nothing added. They can be tail states, and they and the film's own traps can lie on the miscoordinated atoms that a fast quench leaves. U is the level at which a charge gains an electron less that at which it loses one. It is given only at sites where every carrier is on or beside the defect, so its mean needn't be the difference of the mean levels. A carrier counts as spread if under about half of it lies in a sphere of 15 atoms' volume. So small a cell can't hold a shallow, hydrogen-like state. A state with no unpaired electron is spin-restricted. Each method has its own state of each charge, which is the lowest that it found, except that one with a spread carrier has to be 0.7 eV lower to count, and one with a carrier trapped elsewhere 0.5 eV. Charges that weren't tried can be lower, as the film itself can trap further carriers. A bond is any contact within 0.45 Å of the covalent radii's sum that no third atom bridges at over 80°. Formation energies have the Fermi level at the method's own valence edge, and exchange atoms with O₂ molecules. They leave out what the glass itself gained, where undoing the defect shows a gain.", "charges_tried": ["+1", "0", "−1", "−2"], "sites": 6, "levels": [{"charges": "+1/0", "above_valence_edge_in_hse06_ev": {"mean": 0.81, "standard_deviation": 0.26, "sites": 6}, "below_conduction_edge_in_hse06_ev": {"mean": 4.46, "standard_deviation": 0.23, "sites": 6}, "above_valence_edge_by_site_in_hse06_ev": [1.01, 0.85, 0.93, 0.39, 0.6, 1.08], "above_valence_edge_where_all_carriers_are_on_or_beside_the_defect_in_hse06_ev": {"mean": 0.77, "standard_deviation": 0.28, "sites": 5}, "above_valence_edge_in_r2scan_ev": {"mean": 0.16, "standard_deviation": 0.13, "sites": 6}, "notes_on_hse06": ["At 1 of the 6 sites a carrier lies mainly on the film's atoms beyond the defect's first neighbours at charge +1, in a trap that the film has anyway or that the defect made, or the defect has moved."]}, {"charges": "0/−1", "above_valence_edge_in_hse06_ev": {"mean": 2.33, "standard_deviation": 0.23, "sites": 6}, "below_conduction_edge_in_hse06_ev": {"mean": 2.95, "standard_deviation": 0.28, "sites": 6}, "above_valence_edge_by_site_in_hse06_ev": [2.34, 2.65, 2.02, 2.16, 2.52, 2.27], "above_valence_edge_in_r2scan_ev": {"mean": 1.29, "standard_deviation": 0.19, "sites": 6}}, {"charges": "−1/−2", "above_valence_edge_in_hse06_ev": {"mean": 1.79, "standard_deviation": 0.28, "sites": 6}, "below_conduction_edge_in_hse06_ev": {"mean": 3.49, "standard_deviation": 0.16, "sites": 6}, "above_valence_edge_by_site_in_hse06_ev": [1.98, 2.12, 1.52, 1.44, 1.66, 2.0], "above_valence_edge_in_r2scan_ev": {"mean": 1.1, "standard_deviation": 0.24, "sites": 6}}, {"charges": "0/−2", "above_valence_edge_in_hse06_ev": {"mean": 2.06, "standard_deviation": 0.23, "sites": 6}, "below_conduction_edge_in_hse06_ev": {"mean": 3.22, "standard_deviation": 0.2, "sites": 6}, "above_valence_edge_by_site_in_hse06_ev": [2.16, 2.38, 1.77, 1.8, 2.09, 2.14], "above_valence_edge_in_r2scan_ev": {"mean": 1.19, "standard_deviation": 0.19, "sites": 6}}], "vertical_levels": [{"from_charge": "+1", "to_charge": "0", "above_valence_edge_in_hse06_ev": {"mean": 3.2, "standard_deviation": 0.49, "sites": 5}, "below_conduction_edge_in_hse06_ev": {"mean": 2.02, "standard_deviation": 0.58, "sites": 5}, "above_valence_edge_by_site_in_hse06_ev": [null, 2.47, 3.24, 3.05, 3.43, 3.8], "notes_on_hse06": ["At 1 of the 6 sites there is no value, as a carrier lay away from the defect, the orbital nearest the gap wasn't the defect's, the changed state wasn't found on it, or a calculation failed. The mean leaves such sites out."]}, {"from_charge": "−1", "to_charge": "0", "above_valence_edge_in_hse06_ev": {"mean": -0.09, "standard_deviation": 0.14, "sites": 2}, "below_conduction_edge_in_hse06_ev": {"mean": 5.35, "standard_deviation": 0.13, "sites": 2}, "above_valence_edge_by_site_in_hse06_ev": [null, 0.01, -0.19, null, null, null], "notes_on_hse06": ["At 4 of the 6 sites there is no value, as a carrier lay away from the defect, the orbital nearest the gap wasn't the defect's, the changed state wasn't found on it, or a calculation failed. The mean leaves such sites out.", "At 1 of the 6 sites it lies within the valence band."]}, {"from_charge": "−1", "to_charge": "−2", "above_valence_edge_in_hse06_ev": {"mean": 3.62, "standard_deviation": 0.32, "sites": 6}, "below_conduction_edge_in_hse06_ev": {"mean": 1.65, "standard_deviation": 0.23, "sites": 6}, "above_valence_edge_by_site_in_hse06_ev": [3.95, 3.94, 3.21, 3.24, 3.68, 3.71]}, {"from_charge": "−2", "to_charge": "−1", "above_valence_edge_in_hse06_ev": {"mean": 0.44, "standard_deviation": 0.23, "sites": 4}, "below_conduction_edge_in_hse06_ev": {"mean": 4.79, "standard_deviation": 0.04, "sites": 4}, "above_valence_edge_by_site_in_hse06_ev": [null, 0.62, 0.26, null, 0.24, 0.65], "notes_on_hse06": ["At 2 of the 6 sites there is no value, as a carrier lay away from the defect, the orbital nearest the gap wasn't the defect's, the changed state wasn't found on it, or a calculation failed. The mean leaves such sites out."]}], "u_by_charge_in_hse06_ev": {"0": {"mean": 1.55, "standard_deviation": 0.38, "sites": 5}, "−1": {"mean": -0.54, "standard_deviation": 0.22, "sites": 6}}, "states_in_hse06": [{"charge": "+1", "sites_by_where_its_carriers_lie": {"on or beside the defect": 5, "some trapped elsewhere in the film": 1}, "sites_where_it_is_the_lowest_of_the_charges_tried_somewhere_in_the_gap": 6, "sites_by_unpaired_electrons": {"1": 6}, "sites_by_element_with_most_spin": {"O": 6}, "sites_with_a_new_bond_between_anions": {"O–O": 6}, "formation_energy_in_hse06_ev": {"mean": -0.2, "standard_deviation": 0.47, "sites": 6}, "formation_energy_in_r2scan_ev": {"mean": 0.28, "standard_deviation": 0.31, "sites": 6}}, {"charge": "0", "sites_by_where_its_carriers_lie": {"on or beside the defect": 6}, "sites_where_it_is_the_lowest_of_the_charges_tried_somewhere_in_the_gap": 6, "sites_by_unpaired_electrons": {"0": 6}, "sites_with_a_new_bond_between_anions": {"O–O": 6}, "formation_energy_in_hse06_ev": {"mean": 0.61, "standard_deviation": 0.27, "sites": 6}, "formation_energy_in_r2scan_ev": {"mean": 0.44, "standard_deviation": 0.31, "sites": 6}}, {"charge": "−1", "sites_by_where_its_carriers_lie": {"on or beside the defect": 6}, "sites_where_it_is_the_lowest_of_the_charges_tried_somewhere_in_the_gap": 0, "sites_by_unpaired_electrons": {"1": 6}, "sites_by_element_with_most_spin": {"O": 6}, "formation_energy_in_hse06_ev": {"mean": 2.93, "standard_deviation": 0.28, "sites": 6}, "formation_energy_in_r2scan_ev": {"mean": 1.74, "standard_deviation": 0.29, "sites": 6}}, {"charge": "−2", "sites_where_it_is_the_lowest_of_the_charges_tried_somewhere_in_the_gap": 6, "sites_by_unpaired_electrons": {"0": 6}, "formation_energy_in_hse06_ev": {"mean": 4.72, "standard_deviation": 0.41, "sites": 6}, "formation_energy_in_r2scan_ev": {"mean": 2.83, "standard_deviation": 0.39, "sites": 6}}], "film": {"cells": 6, "atoms_in_a_cell": {"Al": 20, "O": 70, "Zr": 20}, "atoms_of_all_its_cells_by_number_of_bonds_in_r2scan": {"Al": {"4": 47, "5": 56, "6": 17}, "O": {"2": 7, "3": 295, "4": 111, "5": 7}, "Zr": {"5": 6, "6": 38, "7": 58, "8": 18}}, "density_in_r2scan_rvv10_g_per_cm3": 4.6, "static_dielectric_constant_in_r2scan": 15.85, "electronic_dielectric_constant_in_r2scan": 3.96, "gap_in_hse06_ev": 5.27, "gap_in_r2scan_ev": 4.08, "cells_found_to_trap_one_hole_stably_with_nothing_added_in_hse06": "6 of 6", "level_of_that_hole_above_valence_edge_in_hse06_ev": {"mean": 0.92, "standard_deviation": 0.11, "sites": 6}, "cells_found_to_trap_one_electron_stably_with_nothing_added_in_hse06": "6 of 6", "level_of_that_electron_above_valence_edge_in_hse06_ev": {"mean": 4.69, "standard_deviation": 0.18, "sites": 6}}, "run_times": ["a batch of r²SCAN relaxations in our DFT code, 153 runs (110 to 111 atoms): 10 to 750 s each on 16 vCPUs (AMD EPYC).", "a batch of HSE06 relaxations in our DFT code, 49 runs (2 to 111 atoms): 22 to 861 s each on 16 vCPUs (AMD EPYC).", "a batch of HSE06 single points in our DFT code, 6 runs (111 atoms): 37 to 310 s each on 16 vCPUs (AMD EPYC)."]}